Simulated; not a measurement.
{"formula": "SrTiO3", "space_group": "Pm-3m", "property": "a dopant's or impurity's charge states, levels and formation energy", "of": {"defect": "Si on O's site"}, "series": ["Guests on O's site in SrTiO3 (Pm-3m)", "Si on O's site in different crystals"], "results": {"r²SCAN": {"method": {"name": "r²SCAN supercell at one k-point, searched from several starting structures in PBEsol, corrected for its size, and set against HSE06's band edges", "program": "VASP 6.6.1 for the supercells and the alignment of the band edges, and our DFT code for the host's permittivities, gap in HSE06 and competing phases, with our own scripts for the search, the relaxations and the size correction", "known_error": "As it's run here, against 16 measured levels of s and p elements on a site (12 in Si or Ge), this method was 0.09 eV off on average, or 7% of the gap (34% at worst), where guessing mid-gap is 31% off. That passed our mark. It gave no value for 2 more. The tests of the method as it's run here weren't blind: the calculation, and our rules for which values count, were refined after results on those cases had been seen, though nothing was fitted to them. Formation energies were checked only for 8 interstitial 3d metals in Si, and were 0.43 eV (16%) from measured ones on average, and mostly too low.", "formation_energies": "They are VASP's, all lowered by 0.54 eV, which is our DFT code's difference from it on single points at a charge of +6, each with its own elements. That is because VASP's PAW files here are lighter. The codes' difference can change with the guest's valence and bonds, so at another charge most of that shift may not apply."}, "values": {"host_band_gap_in_HSE06_eV": 3.33, "stable_charges": [6, 4, 2, 1, 0], "further_charges_may_be_stable": true, "transition_levels": [{"charges": "+6/+4", "above_valence_band_eV": 3.05, "below_conduction_band_eV": 0.28}, {"charges": "+4/+2", "above_valence_band_eV": 3.23, "below_conduction_band_eV": 0.1}, {"charges": "+2/+1", "rests_on": "a hydrogen-like model with r²SCAN's band mass", "above_valence_band_eV": 3.33, "below_conduction_band_eV": 0.0, "kind": "shallow donor"}, {"charges": "+1/0", "rests_on": "a hydrogen-like model with r²SCAN's band mass", "above_valence_band_eV": 3.33, "below_conduction_band_eV": 0.0, "kind": "shallow donor"}], "formation_energy_with_fermi_level_at_valence_band_top_eV": {"+6": -13.57, "+4": -7.47, "+2": -1.02, "+1": 2.31, "0": 5.64}, "formation_energy_with_fermi_level_in_mid_gap_eV": -3.57, "growth_for_these_energies": {"favours_the_defect": "most", "chemical_potentials_from_elements_at_0_K_eV": {"Si": -0.59, "O": -5.03}, "in_equilibrium_with": ["solid TiSi from the Materials Project", "solid Sr₂SiO₄ from the Materials Project", "solid Sr₄Ti₃O₁₀ from the Materials Project"]}}, "bader_charges": {"method": "Bader's partition of r²SCAN's density in our DFT code, on VASP's structures and spins, in units of e. They are usually much smaller than formal charges.", "by_the_cell's_charge": {"+6": {"guest": 3.24, "atom_that_it_replaces": -1.32, "nearest_neighbours": [{"element": "O", "count": 4, "mean_charge": -1.51, "in_the_perfect_crystal": -1.32}]}, "+4": {"guest": 1.93, "atom_that_it_replaces": -1.32, "nearest_neighbours": [{"element": "O", "count": 3, "mean_charge": -1.53, "in_the_perfect_crystal": -1.32}]}, "+2": {"guest": 0.99, "atom_that_it_replaces": -1.32, "nearest_neighbours": [{"element": "O", "count": 2, "mean_charge": -1.52, "in_the_perfect_crystal": -1.32}]}}}, "second_code": {"method": "Our DFT code repeated the stable states in r²SCAN as single points on VASP's structures and spins, with its own PAW files and its own energies of the elements. It then searched each for a lower electronic state, with the spin free and the atoms held. The structures, the band edges, any change in a larger supercell and any hydrogen-like estimate are taken from the first calculation, so those aren't checked.", "formation_energy_from_the_elements_in_mid_gap": {"dft_eV": 0.87, "difference_as_percent": -38.5}, "search_by_charge": {"+6": "It found no state more than 0.05 eV lower.", "+4": "It found no state more than 0.05 eV lower.", "+2": "It found no state more than 0.05 eV lower."}}}, "HSE06": {"method": {"name": "HSE06 supercell at one k-point, with the atoms relaxed from where r²SCAN left them after a search in PBEsol, and corrected for its size", "program": "Our DFT code, after the semilocal runs in VASP 6.6.1, with our own scripts for the search, the relaxations and the size correction", "known_error": "As it's run here, against 18 measured levels of s and p elements on a site (13 in Si or Ge), this method was 0.08 eV off on average, or 9% of the gap (36% at worst), and mostly too high, where guessing mid-gap is 32% off. That passed our mark. The tests of the method as it's run here weren't blind: the calculation, and our rules for which values count, were refined after results on those cases had been seen, though nothing was fitted to them."}, "values": {"host_band_gap_eV": 3.33, "stable_charges": null, "transition_levels": [{"charges": "+6/+4", "above_valence_band_eV": null, "below_conduction_band_eV": null}, {"charges": "+4/+3", "above_valence_band_eV": null, "below_conduction_band_eV": null}, {"charges": "+3/+2", "above_valence_band_eV": null, "below_conduction_band_eV": null}, {"charges": "+2/+1", "above_valence_band_eV": null, "below_conduction_band_eV": null}, {"charges": "+1/0", "above_valence_band_eV": null, "below_conduction_band_eV": null}]}}, "DD-RSH-CAM": {"method": {"name": "DD-RSH-CAM supercell at one k-point, with the atoms relaxed from where r²SCAN left them after a search in PBEsol, and corrected for its size", "program": "Our DFT code, after the semilocal runs in VASP 6.6.1, with our own scripts for the search, the relaxations and the size correction", "known_error": "As it's run here, against 16 measured levels of s and p elements on a site (13 in Si or Ge), this method was 0.10 eV off on average, or 10% of the gap (42% at worst), and mostly too high, where guessing mid-gap is 31% off. That passed our mark. It gave no value for 2 more. The tests of the method as it's run here weren't blind: the calculation, and our rules for which values count, were refined after results on those cases had been seen, though nothing was fitted to them."}, "values": {"host_band_gap_eV": 4.27, "stable_charges": null, "transition_levels": [{"charges": "+6/+4", "above_valence_band_eV": null, "below_conduction_band_eV": null}, {"charges": "+4/+1", "above_valence_band_eV": null, "below_conduction_band_eV": null}, {"charges": "+1/-2", "above_valence_band_eV": null, "below_conduction_band_eV": null}]}}}, "formation_energy_from_the_elements_in_mid_gap": {"about": "The guest comes from its element at 0 K, and any atom that it replaces returns to its own, so no compound limits their chemical potentials. The Fermi level is in the middle of HSE06's gap, and each method has its own lowest charge there. The elements have r²SCAN's structures and magnetic orders in each method, but for weak moments and moves worth under 0.05 eV, and any change that r²SCAN found in a larger supercell is added in each. Unless it's noted otherwise, the r²SCAN and rev-vdW-DF2 values are VASP's, shifted by our DFT code's difference from it on single points in r²SCAN. The HSE06 value comes from the same code and supercells as its levels, with no dispersion forces. The rev-vdW-DF2 value comes from single points in VASP on r²SCAN's structures and spins, at each charge within 0.5 eV of the lowest in r²SCAN. HSE06's and rev-vdW-DF2's formation energies haven't been checked against measurements. The shift of VASP's values is 0.54 eV downwards.", "r²SCAN": {"program": "VASP, shifted towards our DFT code", "charge": 6, "energy_eV": 0.87}, "HSE06": {"program": "our DFT code", "charge": 6, "energy_eV": 0.11, "by_charge_with_fermi_level_at_valence_band_top_eV": {"+6": -9.88}}, "rev-vdW-DF2": {"program": "VASP, shifted towards our DFT code", "charge": 6, "energy_eV": 1.29}, "agreement": {"on_the_sign": "they agree", "spread_eV": 1.18, "spread_as_percent_of_the_mean_size": 156}}, "explaining_quantities": {"about": "These are for the first supercell, and the charges that came out stable, except those whose energy is only an estimate. Each functional relaxes from the last one's structure, and stops once it's predicted to gain under 8 meV more (16 in r²SCAN, after its first step), so distances may be a few hundredths of an Å off its own minimum, or still the last one's. One k-point can split bonds that should be equal, by as much as 6% for a soft centre in a narrow gap, and so a splitting of that size doesn't show a real distortion. A guest's move off its site may be false too. Orbitals are Kohn–Sham ones at the supercell's one k-point, which misses the band edges, and count from that functional's own valence-band top with no correction for the cell's charge, so they aren't transition levels. The nearest atoms needn't all be bonded.", "host_band_edges_on_r²SCAN's_structure_with_the_mean_potentials_aligned": {"r²SCAN": {"valence_band_top_eV": 0.0, "conduction_band_bottom_eV": 2.24}, "HSE06": {"valence_band_top_eV": -0.7, "conduction_band_bottom_eV": 2.63}}, "r²SCAN": {"moments_and_shares": "within VASP's atomic spheres", "nearest_atoms_of_the_replaced_atom_Å": {"Ti": [1.95, 1.95]}, "by_charge": {"+6": {"nearest_atoms_Å": {"O": [1.65]}, "guest_off_its_site_Å": 1.71, "largest_move_of_a_host_atom_Å": 3.2, "the_cell's_moment_μB": 0, "highest_filled_orbital": {"eV": -0.24, "percent_on_the_guest": 0}, "lowest_empty_orbital": {"eV": 2.65, "percent_on_the_guest": 0}}, "+4": {"nearest_atoms_Å": {"O": [1.7, 1.71]}, "guest_off_its_site_Å": 0.92, "largest_move_of_a_host_atom_Å": 0.89, "the_cell's_moment_μB": 0, "highest_filled_orbital": {"eV": 0.6, "percent_on_the_guest": 22}, "lowest_empty_orbital": {"eV": 2.56, "percent_on_the_guest": 0}}, "+2": {"nearest_atoms_Å": {"O": [1.71, 1.75]}, "guest_off_its_site_Å": 0.79, "largest_move_of_a_host_atom_Å": 0.64, "the_cell's_moment_μB": 0, "highest_filled_orbital": {"eV": 1.86, "percent_on_the_guest": 19}, "lowest_empty_orbital": {"eV": 2.6, "percent_on_the_guest": 0}}}}, "HSE06": {"moments_and_shares": "Hirshfeld's and Voronoi's, in our DFT code", "nearest_atoms_of_the_replaced_atom_Å": {"Ti": [1.95, 1.95]}, "by_charge": {"+6": {"is_settled": false, "nearest_atoms_Å": {"O": [1.65]}, "guest_off_its_site_Å": 1.68, "largest_move_of_a_host_atom_Å": 3.21, "the_cell's_moment_μB": 0, "highest_filled_orbital": {"eV": -0.24, "percent_on_the_guest": 0}, "lowest_empty_orbital": {"eV": 3.86, "percent_on_the_guest": 0}}, "+4": {"is_settled": false, "nearest_atoms_Å": {"O": [1.69, 1.7]}, "guest_off_its_site_Å": 0.92, "largest_move_of_a_host_atom_Å": 0.91, "the_cell's_moment_μB": 0, "highest_filled_orbital": {"eV": 1.06, "percent_on_the_guest": 35}, "lowest_empty_orbital": {"eV": 3.77, "percent_on_the_guest": 0}}}}, "DD-RSH-CAM": {"moments_and_shares": "Hirshfeld's and Voronoi's, in our DFT code", "nearest_atoms_of_the_replaced_atom_Å": {"Ti": [1.95, 1.95]}, "by_charge": {"+6": {"is_settled": false, "nearest_atoms_Å": {"O": [1.63]}, "largest_move_of_a_host_atom_Å": 3.2, "the_cell's_moment_μB": 0, "highest_filled_orbital": {"eV": -0.28, "percent_on_the_guest": 0}, "lowest_empty_orbital": {"eV": 4.77, "percent_on_the_guest": 0}}, "+4": {"is_settled": false, "nearest_atoms_Å": {"O": [1.68]}, "guest_off_its_site_Å": 0.94, "largest_move_of_a_host_atom_Å": 0.93, "the_cell's_moment_μB": 0, "highest_filled_orbital": {"eV": 1.43, "percent_on_the_guest": 36}, "lowest_empty_orbital": {"eV": 4.73, "percent_on_the_guest": 0}}, "+1": {"is_settled": false, "nearest_atoms_Å": {"O": [1.69, 1.72]}, "guest_off_its_site_Å": 0.85, "largest_move_of_a_host_atom_Å": 0.68, "the_cell's_moment_μB": 1, "moment_on_the_guest_μB": 0.0, "highest_filled_orbital": {"eV": 2.47, "percent_on_the_guest": 29}, "lowest_empty_orbital": {"eV": 4.87, "percent_on_the_guest": 1}}, "-2": {"is_settled": false, "nearest_atoms_Å": {"Ti": [2.21, 2.22]}, "guest_off_its_site_Å": 0.15, "largest_move_of_a_host_atom_Å": 0.45, "the_cell's_moment_μB": 0, "highest_filled_orbital": {"eV": 3.07, "percent_on_the_guest": 41}, "lowest_empty_orbital": {"eV": 4.91, "percent_on_the_guest": 1}}}}}, "structure": {"host": {"relaxed_in": "r²SCAN", "relaxed_by": "our DFT code", "cell": {"a": 3.907}, "sites": [["Sr", "1a", 0, 0, 0], ["Ti", "1b", 0.5, 0.5, 0.5], ["O", "3c", 0, 0.5, 0.5]], "starting_structure": "a measured one from the Crystallography Open Database"}, "defect_in_r²SCAN": {"supercell_vectors_Å": [[3.907, 7.813, 3.907], [3.907, 3.907, -7.813], [-3.907, 7.813, -3.907]], "the_16_nearest_atoms_from_the_guest_by_charge_Å": {"+6": [["O", 0.0, -0.68, 1.47], ["O", -0.17, -0.27, -1.61], ["O", 1.63, 0.22, -0.16], ["O", -1.49, 0.72, 0.27], ["Sr", 0.02, 2.52, -0.43], ["Sr", -0.02, -2.64, -0.36], ["Ti", 2.08, -0.14, 1.85], ["Ti", -2.09, -0.32, 1.82], ["Ti", 2.0, -0.19, -2.25], ["Ti", -2.06, -0.11, -2.31], ["O", 1.76, 1.81, 1.81], ["O", 2.11, -2.08, 1.65], ["O", 1.83, -2.05, -2.07], ["O", -1.95, 1.82, -2.19], ["O", -2.2, -2.11, 1.73], ["O", -1.99, -2.09, -2.07]], "+4": [["O", 1.39, 0.92, -0.04], ["O", -1.27, 1.0, -0.52], ["O", -0.95, -0.55, 1.32], ["Ti", -2.02, -1.06, -0.44], ["Ti", 2.37, -0.93, -0.29], ["Sr", 0.34, 1.36, 2.23], ["Sr", 0.3, 1.22, -2.54], ["O", 2.1, -0.93, 1.69], ["O", -1.95, -1.05, -2.24], ["O", 2.25, -0.67, -2.18], ["O", 0.24, 3.3, -0.25], ["O", -1.81, -2.81, -0.1], ["Sr", 0.3, -2.84, 1.75], ["Ti", -1.64, 3.09, -0.31], ["Sr", 0.25, -2.8, -2.21], ["O", 2.29, -2.76, -0.37]], "+2": [["O", -0.9, 0.39, 1.4], ["O", -1.12, -1.25, -0.49], ["Ti", -1.98, 0.68, -0.77], ["Ti", 2.51, 0.43, -0.39], ["Sr", 0.6, -1.78, 1.84], ["O", 2.27, 0.53, 1.55], ["O", 2.56, -1.55, -0.41], ["O", -1.71, 2.46, -0.48], ["Sr", 0.47, -1.57, -2.56], ["Sr", 0.55, 2.56, 1.63], ["O", -1.85, 0.52, -2.54], ["O", 2.35, 0.42, -2.32], ["O", 2.39, 2.38, -0.44], ["O", 0.48, -3.43, -0.32], ["Sr", 0.46, 2.45, -2.46], ["O", -3.59, 0.27, 0.0]]}}}, "notes": {"on all the methods": ["The perfect crystal gains by a distortion that a defect or a carrier set off in the larger supercell, so it is probably unstable at 0 K. These numbers count from the undistorted form, and a state whose cell has taken up that distortion comes out too low.", "Charges from +6 to −2 were calculated, in a supercell of 60 atoms whose images lie 9.6 Å apart. There, at one mean-value k-point, away from Γ, VASP relaxed 142 defect structures with PBEsol, and then, with r²SCAN, the best at each charge that the defect held. A relaxation stops, often at its first step in the second functional, once it is predicted to gain under 4 meV more in the first or 8 meV in the second (16 after its first step), and that gain is counted. One that runs out of steps may have up to 50 meV left. The size correction (after Kumagai and Oba) uses a static permittivity taken as over 200. In our DFT code's perturbation theory with r²SCAN a polar vibration is imaginary, at 91i cm⁻¹, so the crystal has no static permittivity of its own, and that vibration is taken as real and very soft. Of the structures in PBEsol, 84 began from random distortions, at charges of +6, +4, +3, +2, +1, 0 and −2, and 21 of these came to no usable end. Where PBEsol left other forms near the best there, the lowest few were relaxed in r²SCAN too. Last, 22 in PBEsol began from the best structure of a nearby charge. That stage, with its finds carried to nearby charges, lowered the first supercell's own state by 0.23 eV at +6 and 0.24 eV at +4.", "With r²SCAN, VASP also ran the states that are stable or nearly so in a larger supercell, of 130 atoms whose images lie 12.4 Å apart, but at a charge of +6, a distortion arises there by which the perfect crystal itself gains 0.06 eV. In that cell the formation energy differs from the first cell's by roughly −0.3 eV at a charge of 0, −0.5 eV at a charge of +2, −0.7 eV at a charge of +4, −0.5 eV at a charge of +3, 0.0 eV at a charge of +6 and −0.7 eV at a charge of +5. That includes the effect of the cell's size, and where a state distorts the crystal, it is counted from the perfect crystal with that distortion. All these states keep the first cell's energies, which are less sure than usual, and the undistorted crystal is probably unstable at 0 K.", "Only the nearest neighbours are listed, so longer bonds may be left out.", "Every value leaves out spin–orbit coupling, which in r²SCAN narrows the host's gap by 0.02 eV (1%).", "The host was relaxed with its symmetry kept. On a coarser k-mesh that both codes took, VASP's gap with the supercell's PAW files differs from our DFT code's in HSE06 by −0.077 eV (−2.3%), and in DD-RSH-CAM by −0.089 eV (−2.1%). The conduction-band bottom is set by our DFT code's gap, so depths below it from VASP's cells would change by as much against VASP's own.", "DD-RSH-CAM's share of exact exchange comes from the electronic permittivity in r²SCAN, and wasn't made self-consistent. Fitted to the screening in the random-phase approximation on r²SCAN's bands, its inverse range is 1.43 Å⁻¹.", "The search can still miss a lower structure. In 91 settled defects of a random sample, twelve further random starting structures at each charge that they held lowered the least energy at some Fermi level by over 0.1 eV in 11, in r²SCAN's first supercell. The median of those falls was 0.4 eV (17% of the gap), and the largest 1.9 eV. Counting unstable charges too, 27 of 424 states fell by over 0.1 eV. This record's values include no such further random structures.", "At a charge of +6 and +4, the stage with random starts replaced the search's earlier state, for a gain of under 0.5 eV. That earlier state didn't go on to any larger supercell or hybrid, where it could be the lower. ", "To scale any error here, 0.1 eV is 3% of this crystal's gap in HSE06. The tests and other runs of ours that the methods' notes cite mostly used earlier builds of the programs."], "on r²SCAN": ["Aligned by the mean electrostatic potential, HSE06's valence-band top lies 0.70 eV below r²SCAN's, and its conduction-band bottom 0.39 eV above r²SCAN's, whose gap is 2.24 eV with the supercell's settings. Unless it is said below, a deep level stays put while those edges move, so its depth changes by that edge's shift.", "The level (+6/+4) is where those two charges cross, but the charge +5 may be stable between them, since its electron might trap itself in so polar a crystal, and no distortion that would trap it was calculated. The charge of +4 may not be stable at all, since the state at a charge of +5 may lie lower. The level (+4/+2) is where those two charges cross, but the charge +3 may be stable between them, since its electron might trap itself in so polar a crystal, and no distortion that would trap it was calculated. The charge of +2 may not be stable at all, since the state at a charge of +3 may lie lower. The level (+2/+1) is shallow: no deeper state of its electron was found by a search that began in PBEsol, and a hydrogen-like model with a calculated band mass of 0.89 free-electron masses binds it by under 0.01 eV. The level (+1/0) is shallow: no deeper state of its electron was found by a search that began in PBEsol, and a hydrogen-like model with a calculated band mass of 0.89 free-electron masses binds it by under 0.01 eV.", "At a charge of +2, it has 2 O at 1.71 to 1.75 Å, where O had 2 Ti at 1.95 Å (of which 2 Ti are now 2.23 to 2.58 Å away), and lies 0.8 Å off the site.", "At a charge of 0 it or the atoms near it can rearrange, but the best such structure that was found misses being stable by 0.13 eV where it comes nearest: it has 1 O at 1.73 Å, where O had 2 Ti at 1.95 Å (of which 2 Ti are now 2.27 to 2.30 Å away), and lies 0.4 Å off the site, and 2 O atoms have moved 0.6 to 0.7 Å off their sites.", "At a charge of +6 the correction for the cell's size is 0.8 eV. It takes the charge as a point, and hasn't been tested here at so high a charge, so what rests on that state is less sure than usual.", "These further numbers aren't settled. By r²SCAN's own states, at +6, +5, +4, +3, +2, +1, 0, −1 and −2, (+4/+3) lies 0.34 eV inside the conduction band, and (+6/+5) lies 0.89 eV inside the conduction band.", "With the Fermi level at the valence-band top, the formation energy is 9.57 eV at a charge of −1 and 12.79 eV at −2. By these runs those charges are never stable, and in a larger cell the defect may not keep them.", "O₂ is taken as no richer than at 1000 K and 1 bar, and all else is at 0 K. With the Fermi level less than 2.26 eV above the valence-band top its energy is below zero, so it would form until it had pushed the Fermi level back.", "The level (+4/+2) lies inside r²SCAN's own conduction band, and would leave the gap if it moved with that edge to HSE06's. In such a compound of Ti, HSE06's gap may be too wide as well as too narrow, and the levels' depths err with it. The edges' error also passes into the formation energies of charged states, and of those with a shallow or localised carrier.", "The chemical potentials rest on energies at 0 K in r²SCAN, by our DFT code, of the elements, the host and any competing phases, each relaxed within its symmetry and searched for lower magnetic states in small cells. Those phases were picked from lists of known and predicted crystals by earlier calculations and learned potentials' estimates, so one may have been missed. Unmeasured cells that seem to be only the host with a little of the guest weren't counted."], "on HSE06": ["Our DFT code then relaxed the perfect cell and ten of the defect's structures in HSE06, on the same lattice. The perfect cell's atoms hardly moved. The valence-band top is the perfect cell's highest level, moved by HSE06's step from its k-point to the true top, and the gap of 3.3 eV is HSE06's by our DFT code.", "At each structure's end our DFT code searched for a lower electronic state, with the net spin free. The atoms were held in that search, so it can miss a state that is lower only once they have moved. For the states that count it found none more than 0.03 eV lower.", "As the Fermi level rises through the gap, the defect's charge seems to go from +6 to +4, then +3, then +2, then +1, then 0. (+6/+4) isn't settled: at a charge of +5, its electron might trap itself in so polar a crystal, and no distortion that would trap it was calculated. Whatever that state's energy, the charges +6 and +4 cross 3.24 eV above the valence-band top and 0.09 eV below the conduction-band bottom. The charge of +4 may not be stable at all, since the state at a charge of +5 may lie lower. (+4/+3) isn't settled: at a charge of +3, its electron might trap itself in so polar a crystal, and no distortion that would trap it was calculated. (+3/+2) isn't settled: at a charge of +3, its electron might trap itself in so polar a crystal, and no distortion that would trap it was calculated. (+2/+1) isn't settled: at a charge of +2, a further electron may well be held like the one before it, but this method can't show by how much. (+1/0) isn't settled: at a charge of +1, a further electron may well be held like the one before it, but this method can't show by how much. It isn't known whether the defect can turn negative.", "Counting from the valence-band top, the study from r²SCAN's energies, in the same gap, has (+6/+4) unsettled at 3.05 eV; (+4/+2) unsettled at 3.23 eV; (+2/+1) shallow, under 0.01 eV from the conduction-band bottom by a hydrogen-like model; (+1/0) shallow, under 0.01 eV from the conduction-band bottom by a hydrogen-like model.", "At a charge of +2 it can rearrange, but the best such structure that was found misses being stable by 0.05 eV where it comes nearest: it has 2 O at 1.70 to 1.74 Å, where O had 2 Ti at 1.95 Å (of which 2 Ti are now 2.22 to 2.63 Å away), and lies 0.8 Å off the site.", "The defect's own relaxation in HSE06 gained 0.08 eV at +6, 0.12 eV at +5, 0.10 eV at +4, 0.06 eV at +3, 0.07 eV at +2, 0.17 eV at +1, 0.07 eV at 0, 0.07 eV at −1 and 0.06 eV at −2.", "At a charge of +6 the correction for the cell's size is −0.3 eV. It takes the charge as a point, and hasn't been tested here at so high a charge, so what rests on that state is less sure than usual.", "These further numbers aren't settled. By HSE06's own states, at +6, +5, +4, +3, +2, +1, 0, −1 and −2, the metastable (+3/+2) lies 0.48 eV below the conduction-band bottom, (+2/+1) lies 0.17 eV inside the conduction band, (+1/0) lies 0.17 eV inside the conduction band, (+4/+3) lies 0.50 eV inside the conduction band and (+6/+5) lies 1.14 eV inside the conduction band. The energy of so spread an electron depends on the cell. At its one k-point, the perfect crystal's lowest empty level lies 0.43 eV above the conduction-band bottom, and the electron gains up to 0.18 eV by exchange with itself.", "In such a compound of Ti, HSE06's gap may be too wide as well as too narrow, and the levels' depths err with it."], "on DD-RSH-CAM": ["Our DFT code then relaxed the perfect cell and ten of the defect's structures in DD-RSH-CAM, on the same lattice. The perfect cell's atoms hardly moved. The valence-band top is the perfect cell's highest level, moved by DD-RSH-CAM's step from its k-point to the true top, and the gap of 4.3 eV is DD-RSH-CAM's by our DFT code. DD-RSH-CAM's share of exact exchange falls from 100% at short range to 18% at long range, which is the inverse of the crystal's electronic permittivity, and is half way between at 0.3 Å. Where a band edge is made of d levels whose shell isn't full, DD-RSH-CAM's gap can be far too wide: by 1 to 3 eV in the monoxides from MnO to NiO (Liu et al., 2020, J. Phys.: Condens. Matter 32, 015502). In our tests it is 0.7 eV too wide in TiO₂, whose shell is empty, and in LiCoO₂, whose cobalt has no moment, it is 6.5 eV where HSE06 gives 4.2.", "At each structure's end our DFT code searched for a lower electronic state, with the net spin free. The atoms were held in that search, so it can miss a state that is lower only once they have moved. For the states that count it found none more than 0.03 eV lower.", "As the Fermi level rises through the gap, the defect's charge seems to go from +6 to +4, then +1, then −2. (+6/+4) isn't settled: at a charge of +5, its electron might trap itself in so polar a crystal, and no distortion that would trap it was calculated. Whatever that state's energy, the charges +6 and +4 cross 3.70 eV above the valence-band top and 0.57 eV below the conduction-band bottom. The charge of +4 may not be stable at all, since the state at a charge of +5 may lie lower. (+4/+1) isn't settled: at a charge of +3, its electron might trap itself in so polar a crystal, and no distortion that would trap it was calculated. Whatever that state's energy, the charges +4 and +2 cross 3.89 eV above the valence-band top and 0.37 eV below the conduction-band bottom. The charge of +1 may not be stable at all, since the state at a charge of +3 may lie lower. (+1/−2) isn't settled: at a charge of 0, a further electron may well be held like the one before it, but this method can't show by how much. The charge of −2 may not be stable at all, since the state at a charge of 0 may lie lower.", "Counting from the valence-band top, the study from r²SCAN's energies, in HSE06's gap of 3.3 eV, has (+6/+4) unsettled at 3.05 eV; (+4/+2) unsettled at 3.23 eV; (+2/+1) shallow, under 0.01 eV from the conduction-band bottom by a hydrogen-like model; (+1/0) shallow, under 0.01 eV from the conduction-band bottom by a hydrogen-like model.", "At a charge of −2, it has 2 Ti at 2.21 Å and 4 Sr at 2.86 to 2.94 Å, where O had 2 Ti at 1.95 Å and 4 Sr at 2.76 Å. At a charge of +1, with one unpaired electron and 80% of the atoms' spin on one Ti, it has 2 O at 1.69 to 1.72 Å, where O had 2 Ti at 1.95 Å (of which 2 Ti are now 2.21 to 2.67 Å away), and lies 0.9 Å off the site.", "At a charge of 0 it can rearrange, but the best such structure that was found misses being stable by 0.10 eV where it comes nearest: it has 1 O at 1.73 Å, where O had 2 Ti at 1.95 Å (of which 2 Ti are now 2.26 to 2.30 Å away), and lies 0.4 Å off the site, and one O atom has moved 0.7 Å towards the defect's site.", "The defect's own relaxation in DD-RSH-CAM gained 0.16 eV at +6, 0.24 eV at +5, 0.20 eV at +4, 0.13 eV at +3, 0.14 eV at +2, 0.62 eV at +1, 0.13 eV at 0, 0.13 eV at −1 and 0.14 eV at −2.", "The following capture's numbers are only for information, and aren't settled, since one of its two states isn't counted as stable. At a charge of +1 the defect can capture a hole from the valence-band top, which frees 3.85 eV. The atoms then move, by 1.3 amu^½ Å in mass-weighted distance, and give 0.96 eV to phonons, so the emission peaks at 2.89 eV. Of that relaxation, 0.28 eV is the correction for the cell's size, mostly for the ions' polarisation beyond it. The motion and its forces are only those within the cell. By the forces that set off that motion, the phonons' mean energy is 93 meV, and so the Huang–Rhys factor is 10. That makes the band 0.71 eV wide at half its height in the cold, and 0.73 eV at 300 K. The two states' parabolas cross 2.2 eV up, which is the classical barrier to capture without light. Any error in DD-RSH-CAM's gap passes into these energies. This capture is at the level (+2/+1), 3.85 eV above the valence-band top and 0.42 eV below the conduction-band bottom. That isn't among the levels above, since the state at a charge of +2 misses being stable by 0.03 eV where it comes nearest. In that state, it has 2 O at 1.69 to 1.72 Å, where O had 2 Ti at 1.95 Å (of which 2 Ti are now 2.21 to 2.69 Å away), and lies 0.9 Å off the site.", "At a charge of +6 the correction for the cell's size is −0.1 eV. It takes the charge as a point, and hasn't been tested here at so high a charge, so what rests on that state is less sure than usual.", "These further numbers aren't settled. By DD-RSH-CAM's own states, at +6, +5, +4, +3, +2, +1, 0, −1 and −2, (+4/+1) lies 0.39 eV below the conduction-band bottom, (+1/−2) lies 0.04 eV below the conduction-band bottom, (+1/0) lies 0.06 eV inside the conduction band, (+4/+3) lies 0.19 eV inside the conduction band and (+6/+5) lies 0.62 eV inside the conduction band."]}, "run_times": ["HSE06 single point, with a search for lower states, in our DFT code (60 atoms): 207 s on 8 vCPUs (AMD EPYC).", "HSE06 relaxation, with a search for lower states, in our DFT code, 11 runs (60 atoms): 83 to 1,757 s each on 8 vCPUs (AMD EPYC, Intel Xeon).", "HSE06 band edges of the host in our DFT code (5 atoms): 6 s on 16 vCPUs (AMD EPYC).", "DD-RSH-CAM single point, with a search for lower states, in our DFT code, 2 runs (60 atoms): 386 to 504 s each on 8 vCPUs (AMD EPYC, Intel Xeon).", "DD-RSH-CAM relaxation, with a search for lower states, in our DFT code, 11 runs (60 atoms): 120 to 7,206 s each on 8 vCPUs (AMD EPYC, Intel Xeon).", "DD-RSH-CAM band edges of the host in our DFT code (5 atoms): 7 s on 16 vCPUs (AMD EPYC).", "HSE06 single point of a reference in our DFT code, 2 runs (2 atoms): 10 to 11 s each on 8 vCPUs (AMD EPYC).", "r²SCAN single point, with a search for lower states, in our DFT code, 4 runs (60 atoms): 43 to 305 s each on 8 vCPUs (AMD EPYC, Intel Xeon).", "r²SCAN single point of a reference in our DFT code, 2 runs (2 atoms): 3 to 9 s each on 8 vCPUs (AMD EPYC)."]}